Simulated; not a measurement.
{"formula": "Mg2CdIO6", "space_group": "R3", "property": "band gap", "method": {"name": "HSE06, without phonons or spin–orbit coupling, but for the values that name the coupling", "program": "dft", "known_error": "We have no test on such magnets, and in our tests on 44 magnetic insulators of 3d metals HSE06 missed the measured gap by 0.7 eV on average."}, "notes": ["Whether the gap is direct is judged in the zone of the magnetic cell, which is twice as large as the crystal's primitive cell and folds its bands.", "That is with the moments along c, and is only an estimate, since a magnet's band edges may be other states in the two methods.", "The remaining notes are on the crystal's structure and ground state.", "r²SCAN can choose the wrong magnetic order, or give one to a crystal that really has none."], "values": {"band_gap_eV": 1.16, "gap_type": "indirect", "least_direct_gap_eV": 1.5, "band_gap_with_spin_orbit_eV": 1.16, "sizes_of_the_largest_moments_within_atomic_spheres_μB": {"O": 0.21}}, "structure": {"cell": {"a": 5.359, "c": 14.206}, "sites": [["Mg", "3a", 0, 0, 0], ["Mg", "3a", 0, 0, 0.4867], ["Cd", "3a", 0, 0, 0.213], ["I", "3a", 0, 0, 0.6928], ["O", "9b", 0.017, 0.3526, 0.7569], ["O", "9b", 0.0333, 0.7403, 0.602]], "relaxed_in": "r²SCAN", "starting_structure": "a calculated one from the Alexandria database"}, "ground_state": {"method": "r²SCAN", "program": "dft", "energy_above_hull_meV_per_atom": 67, "band_gap_eV": 0.43, "band_gap_with_spin_orbit_eV": 0.43, "magnetic_order": "antiferromagnetic"}, "notes_on_the_results": {"notes": ["Spin–orbit coupling doesn't change the gap in r²SCAN on this structure, and so is taken not to change HSE06's."]}, "run_times": {"this_property": ["HSE06 single point with band energies (20 atoms, 32 k-points, bands at 2 k-points, spin-polarised): 88 s on 16 vCPUs (Intel Xeon)."]}}